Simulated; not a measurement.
{"formula": "CdInVF6", "space_group": "C2", "property": "orbital make-up of the electronic states", "method": {"name": "r²SCAN+U (U = 1 eV on V), with Löwdin's projections of the states", "program": "our DFT code", "known_error": "In our tests on eleven compounds of Cr to Ni, VASP's U, which acts on other orbitals than our DFT code's, gave the d states 1 to 9 points more of the valence edge, in one made the lowest empty state another band's, and moved the d states' centre up by up to 0.4 eV and the anion's p down by up to 0.6 in the five where those were compared, while another choice of orbitals often changes a share by 10 to 60% of itself."}, "notes": ["Our DFT code projects the states on free atoms' orbitals, made orthogonal by Löwdin's method, and our own script averages over energy, so counts and shares are approximate.", "A shell's centre is the mean energy of the middle 80% of its filled states, over all its element's atoms, and its marks are the means around their 10% and 90% points. Its count includes its share of the bonds, so a formally empty shell has one too.", "What a shell has below the lowest energy that is counted, as in the 2s bands of N, O and F, is left out, so its count can be short.", "In our tests against measurement (in arXiv:1505.05245 and arXiv:2007.11150), r²SCAN put the d states of Zn and Cd 1.6 to 3.2 eV too high.", "Energies are from the valence-band top, and states are counted down to −12 eV, or −17 for Cd 4d and In 5s. A shell may have gaps between its marks, so its centre is a mean and needn't be a level. Weight in a distant band can pull a mark far out, and the centre too.", "The U lowers the filled states of the shell that it acts on and raises the empty ones, so these figures depend on its size.", "The shares of the highest filled and the lowest empty state are means over any states that are degenerate with them. Those within 0.3 eV can differ, since a flatter band nearby can outweigh that state.", "The rest of the states lies in shells that aren't named, such as most elements' outer s, or in no orbital, as between the atoms. Most metals' empty p shells aren't projected on, so their neighbours' counts and shares take in part of that weight.", "These states are calculated without spin–orbit coupling, which would split In 5p.", "The remaining notes are on the crystal's structure and ground state.", "The crystal's structure is within 0.1 Å of space group P312.", "In our tests on five chlorides and bromides, the gap in r²SCAN with a U was up to 1.5 eV too narrow. We have tested no fluoride, whose gap may be several eV too narrow.", "r²SCAN+U can choose the wrong magnetic order, or give one to a crystal that really has none.", "With a U, an order of the d orbitals can distort a crystal far more than it really does."], "caution": "The crystal's structure or ground state is in some doubt; see the notes after the results.", "values": {"filled_shells": {"Cd 4d": {"electrons_per_atom": 10.0, "centre_eV": -7.74, "lower_mark_eV": -8.2, "upper_mark_eV": -5.1}, "In 5s": {"electrons_per_atom": 1.9, "centre_eV": -1.44, "lower_mark_eV": -5.5, "upper_mark_eV": -0.7}, "In 5p": {"electrons_per_atom": 0.3, "centre_eV": -4.95, "lower_mark_eV": -6.3, "upper_mark_eV": -3.0}, "V 3d": {"electrons_per_atom": 2.9, "centre_eV": -2.39, "lower_mark_eV": -6.0, "upper_mark_eV": -0.1}, "F 2p": {"electrons_per_atom": 5.7, "centre_eV": -4.8, "lower_mark_eV": -6.3, "upper_mark_eV": -3.6}}, "shares_within_0.3_eV_of_the_valence_band_top_percent": {"V 3d": 76, "F 2p": 18, "In 5s": 4, "In 5p": 1, "the rest": 2}, "shares_within_0.3_eV_of_the_conduction_band_bottom_percent": {"V 3d": 87, "F 2p": 10, "In 5p": 1, "the rest": 2}, "shares_of_the_highest_filled_state_percent": {"V 3d": 62, "F 2p": 22, "In 5s": 14, "the rest": 1}, "shares_of_the_lowest_empty_state_percent": {"V 3d": 88, "F 2p": 7, "In 5p": 2, "the rest": 3}, "other_spins_edge_below_the_valence_band_top_eV": 0.61, "other_spins_edge_above_the_conduction_band_bottom_eV": 1.18, "top_and_bottom_have_opposite_spins": false}, "structure": {"cell": {"a": 5.666, "b": 9.898, "c": 5.575, "beta": 90.08}, "sites": [["Cd", "2a", 0, 0, 0], ["In", "2b", 0, 0.3312, 0.5], ["V", "2a", 0, 0.6682, 0], ["F", "4c", 0.1178, 0.8163, 0.1995], ["F", "4c", 0.1604, 0.5347, 0.1969], ["F", "4c", 0.2104, 0.159, 0.1915]], "relaxed_in": "r²SCAN+U (U = 1 eV on V)", "starting_structure": "a calculated one from the Alexandria database"}, "ground_state": {"method": "r²SCAN+U", "program": "our DFT code", "energy_above_hull_meV_per_atom": 68, "magnetic_order": "ferromagnetic", "kind_of_order_is_decided_in_this_method": false}, "notes_on_the_results": {"notes": ["The remaining notes are on the crystal's structure and ground state.", "The crystal's relaxation began in space group P312 with 9 atoms in the primitive cell, and didn't keep that symmetry.", "The magnetic order is undecided, since the lowest states are too close to rank with confidence.", "The gap depends on the order: in r²SCAN+U and on the same k-points, another state, with opposed spins and no net moment, has a gap that is 0.12 eV wider.", "The electrons with a U may settle in several states, and this is the lowest that a search found in this cell."]}, "run_times": {"this_property": ["Our DFT code, r²SCAN+U single point with density of states (9 atoms, 5×5×5 k-mesh, 1,210-point k-mesh for the density of states, spin-polarised): 1.7 min on 16 vCPUs (Intel Xeon)."]}}